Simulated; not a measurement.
{"formula": "Sc4GeAs3", "space_group": "Pm-3m", "property": "relaxed structure and formation energy", "method": {"name": "r²SCAN", "program": "dft", "known_error": "On compounds other than oxides and halides in our tests, it missed measured formation enthalpies by 0.06 eV per atom and volumes by 1.6% on average. Its competing phases and elements may have used any of our builds. Put on one zero, their energies agreed within 0.13 meV per atom in nine of ten, but about one magnetic run in fifty ended in another state."}, "notes": ["A learned potential took the relaxation's first steps, and DFT finished it. No distortion of lower symmetry was looked for, except any that an order of spins or orbitals brings, so the crystal may be unstable against one.", "The hull is built from a list of measured and predicted phases of these elements, in the same method. Most of those were relaxed by a learned potential and then loosely by DFT, which in a few left the potential's cell as it was.", "In our tests the cohesive energies of 22 transition metals missed by 0.4 eV per atom on average, and a compound carries its elements' errors in proportion.", "The states at the Fermi level are averaged over about 0.1 eV.", "A label such as Sc1 counts that element's sites, in the structure's order.", "Our list of phases has no other structure of this formula, so none was compared."], "structure": {"cell": {"a": 5.486}, "sites": [["Sc", "1a", 0, 0, 0], ["Sc", "3c", 0, 0.5, 0.5], ["Ge", "1b", 0.5, 0.5, 0.5], ["As", "3d", 0.5, 0, 0]], "relaxed_in": "r²SCAN", "before_relaxation": {"source": "a calculated one from the Alexandria database", "space_group": "Pm-3m", "cell": {"a": 5.498}, "sites": [["Sc", "1a", 0, 0, 0], ["Sc", "3c", 0, 0.5, 0.5], ["Ge", "1b", 0.5, 0.5, 0.5], ["As", "3d", 0.5, 0, 0]]}}, "values": {"formation_energy_eV_per_atom": -1.347, "energy_above_hull_meV_per_atom": 72, "cohesive_energy_eV_per_atom": 4.92, "band_gap_eV": 0.0, "states_at_fermi_level_per_eV_per_atom": 0.26, "unenhanced_sommerfeld_coefficient_mJ_per_K2_per_mol_of_atoms": 0.61, "density_g_per_cm3": 4.8, "volume_Å3_per_atom": 20.63, "magnetic_order": "none", "dimensions_of_bonding": 3, "is_polar": false, "nearest_neighbours_Å": {"Sc–As": 2.74, "Sc–Ge": 2.74}, "neighbours": {"Sc1": "6 As at 2.74 Å [ScAs₆ octahedron]", "Sc2": "2 Ge at 2.74 Å and 4 As at 2.74 Å", "Ge": "6 Sc at 2.74 Å [octahedron]", "As": "6 Sc at 2.74 Å"}, "shortest_distances_of_other_pairs_Å": {"Sc–Sc": 3.88}, "lowest_mixture_of_other_formulas": [{"formula": "ScAs", "space_group": "Fm-3m", "share_of_atoms": 0.75, "formation_energy_eV_per_atom": -1.593, "structure_is_from": "the Materials Project"}, {"formula": "ScGe", "space_group": "Cmcm", "share_of_atoms": 0.25, "formation_energy_eV_per_atom": -0.895, "structure_is_from": "the Materials Project"}], "energy_above_that_mixture_meV_per_atom": 72}, "notes_on_the_results": {"notes": ["Through its 6 As, Sc1 shares edges with 12 Sc, and corners with 6 Sc (Sc–As–Sc 180°). Through its 4 As, Sc2 shares edges with 4 Sc, and corners with 12 Sc (Sc–As–Sc 90 to 180°). That count leaves out Ge.", "The formation energy is relative to hcp Sc (ferromagnetic in r²SCAN, unlike the real metal; the moments lower that metal by about 40 meV per Sc atom), diamond Ge and black As (not its usual form).", "No lower state came from starting with parallel or opposed spins."]}, "run_times": {"relaxation_and_ground_state": ["The learned potential PET-MAD, first guess at the structure, which DFT may not use (8 atoms): 16 s on 4 vCPUs (AMD EPYC).", "r²SCAN single point, 8 runs: from 6 s (8 atoms, 54 k-points, spin-polarised) to 25 s (16 atoms, 128 k-points, spin-polarised, light settings) on 4 vCPUs (AMD EPYC), summing to 90 s.", "r²SCAN relaxation (8 atoms, 256 k-points, 4 steps): 10 s on 4 vCPUs (AMD EPYC).", "r²SCAN single point with band energies (8 atoms, 256 k-points, bands at 68 k-points): 8 s on 4 vCPUs (AMD EPYC).", "Together these used 8.3 vCPU-minutes."]}}